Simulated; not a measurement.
{"fragment": "dmpd", "formula": "C7H11", "covered_by": "O*, 18 in the cell, or 13.3 a nm²", "abbreviations": {"dmpd": "2,4-dimethylpentadienyl, C7H11"}, "face": "Ru(10-15)", "about": "Part of a network of reactions for the thermal atomic layer deposition of Ru on itself. The slab was cut from the crystal at rev-vdW-DF2's lattice (a = 2.711, c = 4.276 Å), and is 7.2 Å thick, with its lowest 50% of atoms held. It has narrow (0001) terraces, between steps of both close-packed sorts. In rev-vdW-DF2's tests of this slab with Cl, CO and an adatom, a finer k-mesh than the energies' moved an energy of adsorption by up to 0.01 eV (0.6%), a wider cell (where the site was the same) by 0.01 eV (0.6%), and more held layers by 0.13 eV (7.0%), where the percentages are of those energies' mean size.", "method": "Plane-wave PAW DFT in our DFT code. rev-vdW-DF2 made the structures and vibrations, from starts that learned potentials proposed, and r²SCAN+rVV10, optB88-vdW and RPBE are single points on those structures. optB88-vdW is close kin to rev-vdW-DF2, so their agreement shows little. RPBE has no dispersion, so it binds large fragments too weakly, to the slab and to each other. A star marks what is adsorbed. Energies are electronic, with no zero-point energy unless they say so. PET-MAD ran with D3 dispersion. The slab is Ru80, with its lowest 40 atoms held, in a cell of 1.35 nm² by 25 Å, with a dipole correction. Its k-mesh is 2×2 shifted for structures and 3×3 for energies, which are extrapolated from a Gaussian smearing of 0.2 eV. Each energy had a search for lower electronic states. rev-vdW-DF2's also tested for a magnet, and the other methods have spin only where it found one. In a bond or a structure the slab's atoms are marked (s) and the layer's (l), and z is from the slab's highest atom under the layer alone. Atoms count as bonded within 1.22 times the sum of their covalent radii plus 0.1 Å, and hollows of different stacking aren't told apart. Wavenumbers are with the slab held still, so by the reduced mass the stretch of a bond to one of its atoms is too low, by up to about half where that atom is much the lighter. The layer is held still too, so the stretch of a heavy atom's bond to one of its light atoms can be several times too low. The layer's copies are spectators, and whatever the equation names is added to them. Every structure has that same count, which stay whole on the slab but are arranged anew, and its energy is taken against the layer alone, as its own search arranged it, which needn't be the lowest way. What is added can squeeze the spectators into the rest of a small cell, which can cost more than on a wide face at this coverage. Only a metal atom that is added, bare or in a complex, may bond to spectators, and not if one of its ligands is their like. Any other bond to one counts as another species, and so as another step. Whether such a layer would form, or last at a process's temperature, isn't tested here.", "the_layer_alone_in_rev-vdW-DF2": {"copies_by_their_bonds": {"O to 3 Ru": 13, "O to 2 Ru": 5}}, "known_errors": ["Against 9 binding energies of H, O and small molecules on Ru, Rh and Ir, derived from measurements, the mean absolute error was 0.33 eV (29% of the mean size) in rev-vdW-DF2, 0.49 (43%) in r²SCAN+rVV10, 0.33 (29%) in optB88-vdW and 0.29 (25%) in RPBE. In rev-vdW-DF2, all of them were too strong. RPBE's error is mostly that of NH₃ and two alkanes, which it binds too weakly or not at all. In rev-vdW-DF2, 7 differences between them of over 0.2 eV (0.61 on average) were 25% off, and 100% had the right sign. So rev-vdW-DF2 missed our pass mark (0.2 eV and 25%, with differences under 50% off and 85% right in sign). Trends between faces are barely tested. No measured case had a halogen, a precursor or a large ligand, or was on Mo or a compound.", "That check is of clean faces. Among spectators only two values were checked, water's binding among O on Ru and CO's barrier to burning among O on Rh (with 0.44 of a layer, against the measured 0.5), and the mean absolute error was 0.18 eV (20% of the mean size) in rev-vdW-DF2, 0.33 (37%) in r²SCAN+rVV10, 0.18 (21%) in optB88-vdW and 0.27 (30%) in RPBE. These are too few for a pass.", "A lower arrangement may exist. A fragment that is no step's reactant has seldom had such a start.", "Of 161 random states and tops on covered faces, a search twice as long from another seed found one lower by over 0.1 eV for 29 (18%), by 1.12 eV at most, and only a higher one for 25. It found one for 1 of the 2 that had none.", "In 14 random cases with no spin in the narrower cells, VASP's r²SCAN+rVV10 gave the saddles' heights over their two ends within 0.008 eV of this program's on average (1.0% of their mean size), and 0.04 eV at worst."], "search": "The learned potential PET-MAD relaxed 64 starts, and then 32 changes to the lowest. Some were set aside, as it bonded to a spectator (12 starts); two spectators came within bonding distance (7 starts); it broke up (1 start). Another learned potential relaxed the lowest again. DFT relaxed 5 of the proposed structures.", "reaction": "7 CH4(g) → dmpd* + 8.5 H2(g)", "its_energy_eV": {"covered": {"rev-vdW-DF2": 6.06, "r²SCAN+rVV10": 6.58, "optB88-vdW": 5.84, "RPBE": 8.87, "range": "3.03 eV, 44% of their mean size (0.74 eV without RPBE)", "signs": "agree"}, "clean": {"rev-vdW-DF2": 3.17, "r²SCAN+rVV10": 3.53, "optB88-vdW": 3.22, "RPBE": 5.78}}, "rise_from_the_clean_face_eV": {"rev-vdW-DF2": 2.89, "r²SCAN+rVV10": 3.04, "optB88-vdW": 2.62, "RPBE": 3.09, "range": "0.47 eV, 16% of their mean size (0.42 eV without RPBE)", "signs": "agree"}, "in_rev-vdW-DF2": {"bonded": "C to 1 Ru", "bonded_on_the_clean_face": "C to 1 Ru (×3); C to 2 Ru (×2)", "bonds_to_the_slab_Å": {"C12–Ru(s)": [2.24]}, "own_bonds_Å": {"C1–C4": 1.36, "C4–C5": 1.5, "C4–C9": 1.46, "C9–C11": 1.41, "C11–C12": 1.45, "C11–C15": 1.49}, "bader_charge_e": 0.33, "bader_charges_e": {"C1": -0.02, "C4": 0.01, "C5": 0.03, "C9": -0.09, "C11": 0.01, "C12": -0.12, "C15": 0.02}, "work_function_eV": {"the_layer_alone": 6.83, "with_it": 5.62}, "wavenumbers_cm-1": "42 86 109 123 134 163 208 213 229 264 323 328 399 477 505 556 596 662 752 795 878 903 926 969 973 986 1005 1014 1022 1079 1211 1307 1335 1355 1362 1383 1400 1427 1434 1436 1455 1466 1565 2913 2959 3005 3008 3020 3045 3059 3070 3091 3095 3151", "to_the_nearest_spectators_Å": ["H17–O(l) 2.13", "H8–O(l) 2.34", "H13–O(l) 2.60"], "structure_Å": "C1 0.00 0.00 3.40; H2 1.00 0.44 3.38; H3 -0.10 -1.00 3.82; C4 -1.08 0.66 2.91; C5 -2.44 0.01 2.95; H6 -2.34 -1.04 3.24; H7 -3.10 0.50 3.67; H8 -2.93 0.04 1.97; C9 -0.82 1.99 2.38; H10 0.22 2.29 2.47; C11 -1.71 3.08 2.16; C12 -1.17 4.39 1.90; H13 -1.90 5.20 1.95; H14 -0.22 4.62 2.39; C15 -3.18 3.01 2.42; H16 -3.71 3.86 1.96; H17 -3.66 2.08 2.13; H18 -3.31 3.12 3.52; Ru(s) -0.37 4.53 -0.19; O(l) -4.84 1.36 0.50; O(l) -2.45 0.20 -0.31; O(l) -3.18 5.59 -0.27"}, "run_times": ["a search for a fragment's layers with the learned potential PET-MAD (112 atoms): 3,385 s on 16 vCPUs (AMD EPYC).", "anneals by molecular dynamics, and relaxations with a learned potential, and not DFT (98 atoms): 121 s on one shared H100.", "relaxations with a learned potential, and not DFT, 2 runs (98 to 116 atoms): 1 s each on one shared H100.", "rev-vdW-DF2 relaxation of a slab in our DFT code, 10 runs (98 to 116 atoms): 94 to 433 s each on 16 vCPUs (AMD EPYC, Intel Xeon).", "rev-vdW-DF2 single point on a slab in our DFT code, with a search for lower electronic states, 4 runs (98 to 116 atoms): 41 to 1,660 s each on 16 vCPUs (AMD EPYC, Intel Xeon).", "a search for a fragment's poses with the learned potential PET-MAD (98 atoms): 1,185 s on 16 vCPUs (Intel Xeon).", "a search for a fragment's poses among spectators with the learned potential PET-MAD (116 atoms): 448 s on 16 vCPUs (AMD EPYC).", "r²SCAN+rVV10 single point on a slab in our DFT code, with a search for lower electronic states, 2 runs (98 to 116 atoms): 291 to 934 s each on 16 vCPUs (AMD EPYC, Intel Xeon).", "optB88-vdW single point on a slab in our DFT code, with a search for lower electronic states, 2 runs (98 to 116 atoms): 88 to 196 s each on 16 vCPUs (AMD EPYC, Intel Xeon).", "RPBE single point on a slab in our DFT code, with a search for lower electronic states, 2 runs (98 to 116 atoms): 127 to 194 s each on 16 vCPUs (Intel Xeon).", "rev-vdW-DF2 force constants of an adsorbate by finite differences in our DFT code, 3 runs (116 atoms): 817 to 1,016 s each on 16 vCPUs (AMD EPYC)."]}